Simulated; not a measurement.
{"film": "amorphous In–Ga oxide (In:Ga = 1:2)", "defect": "an oxygen vacancy", "method": "Plane-wave PAW DFT in VASP 6.6.1, with the potentials In_d, Ga_d_GW, Zn, O and H, at 450 eV, in a periodic amorphous cell of about 72 metal atoms, made self-consistent at the one k-point (¼, ¼, ¼). Each run begins with a rough one in PBEsol, which in a charged cell gives a BRMIX warning, as it starts from neutral atoms. Every run is a single point at a structure that r²SCAN relaxed in our DFT code, in a cell that a learned potential had quenched. A defect's structure is a minimum from a search about one site. It needn't be the lowest there, nor its charge the stable one. The cell has one defect for about 100 O, and a uniform background cancels any charge. Its O are matched to the perfect film's by the least movement, which also names any vacant site, and a distance from the defect is from the nearest of that site and its H. r²SCAN and LAK are meta-GGAs, and HSE06 is a screened hybrid. A quadrupole coupling, as NMR sees it, is C_Q = eQV_zz/h, where V_zz is the largest principal value in size of the electric field gradient at the nucleus, with the atoms at rest and no spin. η is that tensor's asymmetry, from 0 to 1, and near 1 the sign of C_Q means little. Q is 2.85783 for ²H, −25.58 for ¹⁷O, 772 for ¹¹⁵In, 107 for ⁷¹Ga and 122 for ⁶⁷Zn, in mb (Pyykkö, Mol. Phys. 116, 1328, 2018), the last good to 8%. The cores are frozen, so their polarisation is left out. The atoms described are any H, any hydroxyl's O, the nearest metal to any H on metal and, where electrons are trapped, the nearby metal or pair of metals whose spheres gain most s electrons in r²SCAN. Beside an H, those must also match the metals that hold the electrons in our DFT code. If that leaves no O or no metal, the most changed one is added, which is that within 4 Å whose 1s level the defect moves most, up or down. In, Ga and Zn count as bonded to O within 2.65, 2.35 and 2.5 Å, and to H within 2.45, 2.2 and 2.25, and H to O within 1.3.", "film's_making": "The film is modelled by 8 cubic, periodic and stoichiometric cells of 180 atoms, with no surface and no hydrogen of their own. A learned potential cooled each from a melt, at 10 K/ps from 1,900 to 700 K, at no pressure. r²SCAN relaxed the cells to zero pressure, though a cube keeps a shear stress of about 1 GPa, and aged them: it put a vacancy (neutral, and +2) or a proton at each O, or a hydride beside each metal atom, relaxed, undid that and relaxed again, and kept any form that was over 0.04 eV lower with no O–O or metal–metal bond. A wider search can still find lower ones. A sputtered or ALD film isn't made so, and its structure may differ.", "known_errors": "Against PySCF's r²SCAN with all electrons in 11 small molecules, the gradients at In, Ga and Zn were on average 10 to 12% too small with the usual potentials, and 2 to 4% with semicore ones, which free the next s and p shells. With either they were about 4% too small at O, and 3% too large at H. In four cells of amorphous InGaZnO₄, semicore potentials raised In's by 10%, Ga's by 9% and Zn's by 4%. No value here is corrected for that. In five defects' cells with the usual potentials, a cutoff of 600 eV or four k-points moved an element's in r²SCAN by under 1% on average. No larger cell was tried, and no second code has repeated a film.", "lab_check": "Against seven measured couplings of Zn, Ga and O in crystalline oxides and hydroxides, r²SCAN's median miss was 20%, which misses our bar of 15%, LAK's 20% and HSE06's 18%. r²SCAN's were 20 to 26% too small at three Ga, 43% at the one Zn, and up to 17% too large at three O. With semicore potentials, which we tried afterwards, its median miss was 18%. We found none at In or H, or in a film.", "series": "Quadrupole couplings: oxygen vacancies in amorphous In–Ga oxide (In:Ga = 1:2)", "cell": {"name": "cell 6, site 160", "atoms_with_no_defect": "In24 Ga48 O108", "side_Å": 13.07, "film's_density_g/cm³": 5.82}, "charge": "+2", "metals_about_the_vacant_site_in_the_perfect_film": "InGa2", "atoms_within_4_Å_of_the_defect_or_described_below,_by_their_numbers_in_this_cell,_xyz_in_Å": "the vacant site: 0.00 0.00 0.00; O 123: 1.33 0.60 1.18; Ga 52: -0.10 -0.18 2.01; O 145: 1.01 -0.09 -2.02; Ga 46: -0.05 -1.58 -1.73; In 10: 2.12 1.08 -0.66; O 159: -1.93 -0.03 1.57; O 155: -0.86 -2.37 -0.24; O 112: -1.86 1.20 -1.33; Ga 64: -2.54 1.34 0.38; Ga 35: -0.50 2.23 -2.08; O 81: 0.61 -1.75 2.60; O 136: 1.16 2.73 -1.44; O 120: -1.56 2.78 1.10; O 130: -1.50 -1.20 -2.84; O 89: -0.12 1.10 3.35; O 165: 1.30 -2.91 -1.65; Ga 26: 2.23 1.88 2.31; O 131: -3.53 -0.94 -0.84; In 23: -2.90 -2.44 0.40; O 78: 3.78 -0.20 -0.54; Ga 37: -3.08 0.10 -2.43", "nuclei": [{"nucleus": "¹⁷O of atom 145", "is": "the most changed O within 4 Å", "neighbours_(and_how_many_O_each_metal_has)": "Ga at 1.85 Å (4 O), Ga at 1.92 Å (4 O), In at 2.11 Å (5 O)", "from_the_defect_Å": 2.26, "in_the_perfect_film": "Ga at 1.82 Å (4 O), Ga at 1.91 Å (5 O), In at 2.12 Å (6 O)", "moved_from_there_Å": 0.31, "in_the_perfect_film_in_r²SCAN": {"C_Q_MHz": 5.04, "η": 0.52}, "C_Q_MHz": {"r²SCAN": 5.31, "LAK": 5.03, "HSE06": 5.47}, "η": {"r²SCAN": 0.54, "LAK": 0.56, "HSE06": 0.52}}, {"nucleus": "⁷¹Ga of atom 46", "is": "the most changed metal within 4 Å", "neighbours": "O at 1.85, 1.87, 1.87 and 1.90 Å; nearest metal Ga at 3.09 Å", "from_the_defect_Å": 2.34, "in_the_perfect_film": "O at 1.91, 1.91, 1.93, 1.95 and 2.00 Å; nearest metal In at 3.11 Å", "moved_from_there_Å": 0.41, "in_the_perfect_film_in_r²SCAN": {"C_Q_MHz": -16.4, "η": 0.47}, "C_Q_MHz": {"r²SCAN": 34.4, "LAK": 34.4, "HSE06": 35.1}, "η": {"r²SCAN": 0.12, "LAK": 0.12, "HSE06": 0.12}}], "other_atoms_within_4_Å": {"columns": "the atom (and its neighbours), its distance from the defect in Å, C_Q in MHz in the perfect film in r²SCAN, the same here in r²SCAN, LAK and HSE06, and η here in r²SCAN", "rows": ["O 123 (InGa2, was InGa3) 1.88 -4.46 5.42 5.01 5.67 0.49", "Ga 52 (4 O, was 5 O) 2.02 26.5 15.8 15.8 16.3 0.50", "In 10 (5 O, was 6 O) 2.47 -147 -205 -201 -219 0.79", "O 159 (Ga3, was InGa3) 2.49 2.85 4.82 4.65 4.90 0.48", "O 155 (InGa2) 2.53 5.07 4.38 4.08 4.60 0.87", "O 112 (Ga3) 2.58 6.30 5.84 5.46 6.07 0.25", "Ga 64 (4 O) 2.90 15.4 14.4 14.4 14.8 0.63", "Ga 35 (4 O) 3.09 -18.1 -15.5 -15.6 -16.3 0.50", "O 81 (InGa2) 3.19 5.70 6.37 5.96 6.59 0.61", "O 136 (In2Ga) 3.30 4.92 4.30 4.01 4.48 0.57", "O 120 (Ga3) 3.38 5.93 5.45 5.09 5.64 0.27", "O 130 (InGa3) 3.43 -2.40 -2.85 -2.72 -2.94 0.51", "O 89 (InGa2) 3.53 5.38 4.51 4.30 4.64 0.28", "O 165 (Ga3) 3.59 5.57 5.24 5.03 5.34 0.90", "Ga 26 (4 O) 3.72 -27.6 -29.0 -29.1 -30.3 0.67", "O 131 (In2Ga) 3.75 -3.71 -4.44 -4.31 -4.54 0.87", "In 23 (5 O, was 6 O) 3.81 287 -269 -267 -283 0.98", "O 78 (In2Ga) 3.83 4.07 4.57 4.21 4.76 0.17", "Ga 37 (5 O) 3.92 22.1 23.4 23.7 24.2 0.29"]}, "run_times": ["r²SCAN ground state, with core levels and field gradients, in VASP, 2 runs (179 to 180 atoms): 742 to 831 s each on 16 vCPUs (AMD EPYC, Intel Xeon).", "LAK ground state, with core levels and field gradients, in VASP (179 atoms): 710 s on 16 vCPUs (Intel Xeon).", "HSE06 ground state, with core levels and field gradients, in VASP (179 atoms): 2,669 s on 16 vCPUs (AMD EPYC)."]}